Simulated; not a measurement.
{"formula": "CsAgB2Br8", "space_group": "P-3", "property": "spin–orbit splittings at the band edges", "method": {"name": "r²SCAN with spin–orbit coupling", "program": "dft", "known_error": "In our tests on 11 semiconductors with no atom heavier than tellurium, r²SCAN's split-off energies were typically 5% under the measured ones (in Carrier and Wei, arXiv:cond-mat/0403409), while its gaps are usually too narrow, and its spin splittings have had only one test against measurement (Sakano et al., arXiv:1205.3005)."}, "notes": ["The bands, and so the gap, were made self-consistent with spin–orbit coupling, with no atom moved.", "The crystal has an inversion, which with time reversal keeps every level twofold, so no band's spins are split.", "Coordinates of k are in the reciprocal axes of the conventional cell.", "The remaining notes are on the crystal's structure and ground state.", "r²SCAN+rVV10 puts Cu's and Ag's filled d levels too high, so such a compound's gap is typically 1 to 2 eV too narrow, and can close."], "values": {"r²SCAN_gap_without_the_coupling_eV": 3.81, "r²SCAN_gap_with_the_coupling_eV": 3.79, "valence_top_at": "near k = (0, 0.48, 0.38)", "conduction_bottom_at": "Γ", "valence_spin_splitting_meV": 0, "valence_spin_splitting_coefficient_α_eV_Å": 0, "conduction_spin_splitting_meV": 0, "conduction_spin_splitting_coefficient_α_eV_Å": 0}, "structure": {"cell": {"a": 6.418, "c": 9.384}, "sites": [["Cs", "1a", 0, 0, 0], ["Ag", "1b", 0, 0, 0.5], ["B", "2d", "1/3", "2/3", 0.2497], ["Br", "2d", "1/3", "2/3", 0.0348], ["Br", "6g", 0.0255, 0.375, 0.3193]], "relaxed_in": "r²SCAN+rVV10", "starting_structure": "a calculated one from the Alexandria database"}, "ground_state": {"method": "r²SCAN+rVV10", "program": "dft", "energy_above_hull_meV_per_atom": 10, "magnetic_order": "none"}, "notes_on_the_results": {"notes": ["Without the coupling, neither edge is a threefold level that lies clear of the other bands, so no split-off energy is given."]}, "run_times": {"this_property": ["r²SCAN single point, 2 runs (12 atoms): 10 s (24 k-points) and 21 s (150 k-points) on 4 vCPUs (Intel Xeon).", "r²SCAN single point with band energies, 2 runs (12 atoms, 24 k-points): 11 s (bands at 11 k-points) and 22 s (bands at 39 k-points) on 4 vCPUs (Intel Xeon).", "r²SCAN+SOC single point with band energies (12 atoms, 24 k-points, with a search for the band edges over many further k-points): 12 s on 16 vCPUs (Intel Xeon).", "Together these used 7.5 vCPU-minutes."]}}